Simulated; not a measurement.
{"formula": "C4H3KO4", "space_group": "Pbcm", "property": "band gap under pressure", "method": {"name": "r²SCAN+rVV10, from cells of slightly less and more volume with the shape and atoms relaxed, at 0 K", "program": "dft", "known_error": "In our tests of r²SCAN on nine mostly stiff crystals without moments, the gap's dE/d ln V was on average 1.0 eV from the measured one and its dE/dP 7 meV per GPa, though a soft crystal's error per GPa can be many times that."}, "notes": ["The remaining notes are on the crystal's structure and ground state.", "The gap in r²SCAN+rVV10 is typically 20 to 30% too narrow, by our tests."], "caution": "Some of these results are doubtful; see the notes after them.", "structure": {"cell": {"a": 4.429, "b": 7.643, "c": 15.886}, "sites": [["K", "4c", 0.2408, 0.25, 0], ["H", "4d", 0.0002, 0.7077, 0.25], ["H", "8e", 0.4145, 0.5697, 0.6765], ["C", "8e", 0.2177, 0.6027, 0.1474], ["C", "8e", 0.4155, 0.5088, 0.2079], ["O", "8e", 0.0079, 0.7058, 0.1746], ["O", "8e", 0.2643, 0.5802, 0.0711]], "relaxed_in": "r²SCAN+rVV10", "starting_structure": "a measured one from the Crystallography Open Database"}, "values": {"gap_slope_with_pressure_meV_per_GPa": -12.8, "gap_slope_with_log_volume_eV": 0.29, "least_direct_gap_slope_with_log_volume_eV": 0.14, "hydrostatic_bulk_modulus_GPa": 22.8}, "ground_state": {"method": "r²SCAN+rVV10", "program": "dft", "energy_above_hull_meV_per_atom": 183, "band_gap_eV": 3.38, "magnetic_order": "none"}, "notes_on_the_results": {"notes": ["With 2% less and more volume (steps of 0.02 in ln V), and the shape and atoms relaxed, the pressure changes by +0.49 and −0.42 GPa, which is a bulk modulus of 22.8 GPa. Each 1% of volume changes a by 0.47%, b by 0.39% and c by 0.14%.", "The r²SCAN+rVV10 gap changes by −5 meV when squeezed and by +7 meV when stretched, so dE/d ln V is 0.29 eV and dE/dP is −12.8 meV per GPa.", "The least direct gap changes by −2 meV when squeezed and by +4 meV when stretched, so its dE/d ln V is 0.14 eV and its dE/dP is −6.0 meV per GPa.", "Its elastic constants didn't settle whether the structure is mechanically stable, and these results are for it with its symmetry kept.", "A slope of under 1 eV in the volume is within the method's error, so even its sign is unsure."]}, "run_times": {"this_property": ["r²SCAN+rVV10 relaxation in a fixed cell, 8 runs (48 atoms, 80 k-points): from 22 s (2 steps) to 40 s (8 steps) on 16 vCPUs (AMD EPYC), summing to 3.9 min.", "r²SCAN+rVV10 single point with band energies, 3 runs (48 atoms): from 12 s (24 k-points, bands at 31 k-points) to 17 s (16 k-points, bands at 46 k-points) on 16 vCPUs (AMD EPYC), summing to 42 s.", "Together these used 74 vCPU-minutes."]}}